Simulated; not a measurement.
{"material": "amorphous SiO₂/largely crystalline HfO₂ with an oxide layer of 50% Ba and 50% Ta", "family": "dipole layers between amorphous silica and largely crystalline hafnia", "design": {"dopant": "Ta", "codopant": "Ba", "share": 50}, "added_cations_1e14_per_cm2": {"Ba": 3.63, "Ta": 3.63}, "method": "Learned potentials made this structure. NEP89 quenched the two films, and PET-MAD relaxed them, and then, with every mass set to 25 u, melted the middle of the stack at 5000 K, held it at 3200 K for 4.5 ps, cooled it to 1400 K in 9 ps and then to 100 K, and relaxed it. r²SCAN at 500 eV (PAW, Γ point, dipole correction) then relaxed it for up to 12 steps, towards 0.12 eV/Å. Atoms tagged 0 stayed where the potentials put them, and those tagged 2 moved as one body. The undoped stacks' and crystalline oxides' values were calculated beforehand in the DFT code, with the same PAW files. A threshold shift is the vacuum step of a blank, which is the same stack with a layer of HfO₂, less this stack's.", "check_against_measurements": "This method missed its check: for six elements, differences between mean shifts were 0.32 V off, where 0.25 was allowed and predicting no change gives 0.44. That supports a large change's direction, and not its size. The other quantities are unchecked. No measured shift was compared for Ba.", "limits": "There is no silicon channel, gate metal or fixed charge, and the layer was put at the interface by hand. The potentials have no explicit long-range electrostatics. PET-MAD's energies favour large dipoles more than r²SCAN's do, so it probably exaggerates differences between layers. The slab's free faces can set its gap. The melt's height is fixed by an assumed volume for each oxide, which the added thickness mostly repeats.", "note": "This is one small glass. Its step scatters from glass to glass by 0.6 to 1.2 V, depending on the layer, so only the mean of many is a prediction. A state's shares are as the DFT code divides it among the atoms, and another division would give other shares.", "zero_of_the_shifts": "The blank only adds HfO₂ to HfO₂, which should shift nothing, yet its vacuum step lies 0.26 ± 0.05 V from that of the stack with no layer, for an unknown cause. So the zero of these shifts is unsure by about that much, and those from the blank were mostly more negative than the measured ones.", "threshold_shift_of_all_cells_V": {"mean": -0.731, "standard_error": 0.082, "cells": 128, "mean_from_the_stack_with_no_layer": -0.466}, "r2SCAN": {"vacuum_step_hafnia_less_silica_eV": 0.042, "slab_gap_eV": 3.974, "highest_filled_state_shares": {"O": 0.95, "Si": 0.0, "Hf": 0.05, "Ba": 0.0, "Ta": 0.0}, "lowest_empty_state_shares": {"O": 0.69, "Si": 0.27, "Hf": 0.0, "Ba": 0.03, "Ta": 0.01}, "threshold_shift_V": -1.903, "largest_force_left_eV_per_angstrom": 0.216, "dopants": {"Ba": {"effective_coordination_number": 4.73, "oxygen_bond_angstrom": 2.695, "share_of_its_oxygens_on_Si": 0.56, "share_of_its_oxygens_on_Hf": 0.5}, "Ta": {"effective_coordination_number": 5.25, "oxygen_bond_angstrom": 1.952, "share_of_its_oxygens_on_Si": 0.24, "share_of_its_oxygens_on_Hf": 0.67}}, "Si_O_Si_bridges": 41, "oxygens_on_one_Si": 14, "O_O_bonds": 0}, "structure_from_the_learned_potentials": {"cell_angstrom": [10.5, 10.5, 30.0], "elements": "O O O O Si O Si O O O O O Si O O Si Si Si O Si Si O O O Si O Si O O Si O O O Si O O O O O Si Si O O Si O O O O O Si Si O O O O O O Si Si O Si O O O Si Si O O Si O O Si O Hf Hf O O O O O O O O O O O O Hf O O Hf Hf O O O Hf Hf O O Hf O Hf Hf O Hf Hf Hf Hf O O Hf O Hf O O O O O O O O O O Hf O O O O Hf Hf Hf Hf O O O O Hf O Hf O O Hf O O O O O O Ba Ta O O Ta Ta Ba O Ba O O O Ta O Ba O O O", "tags": "0100111100100001010001101111000100100000111011001000101111110001101011012121122222111221122212221112111211211122221211112111212221121222222121111111111111111111111111", "positions_angstrom": [[7.958, 3.794, 7.796], [3.077, 7.762, 10.604], [5.118, 6.359, 5.496], [9.864, 5.05, 6.245], [3.081, 9.254, 9.847], [0.892, 3.313, 10.166], [1.635, 7.273, 11.318], [6.188, 8.509, 10.143], [9.252, 0.925, 7.947], [0.346, 1.408, 5.814], [9.213, 6.843, 13.148], [6.62, 9.999, 7.81], [1.799, 3.466, 8.758], [5.679, 4.941, 7.585], [5.818, 0.955, 5.637], [6.651, 5.242, 16.3], [1.825, 1.175, 6.492], [4.541, 9.068, 15.077], [1.164, 7.209, 6.703], [4.845, 2.131, 6.188], [5.746, 4.946, 5.952], [6.413, 3.754, 9.845], [7.636, 0.2, 10.272], [1.703, 10.051, 6.497], [2.089, 4.146, 10.962], [9.008, 1.627, 12.659], [4.093, 10.397, 12.42], [6.895, 5.886, 12.142], [5.318, 7.782, 7.826], [0.31, 5.913, 7.277], [3.46, 8.271, 6.151], [1.67, 5.669, 11.09], [8.858, 8.914, 8.976], [5.643, 9.071, 8.759], [10.3, 4.17, 17.658], [2.117, 8.838, 8.576], [7.311, 4.863, 5.487], [4.976, 3.59, 5.436], [1.847, 2.175, 7.78], [2.095, 8.552, 6.978], [9.575, 7.567, 9.563], [8.659, 7.669, 15.806], [10.136, 0.383, 10.498], [9.296, 1.217, 6.318], [3.497, 8.024, 15.727], [3.117, 3.942, 9.645], [4.357, 10.012, 9.077], [9.771, 6.56, 8.302], [8.572, 6.819, 10.565], [6.4, 3.652, 8.269], [5.002, 7.804, 6.226], [8.697, 2.614, 5.742], [2.987, 10.171, 11.185], [8.28, 0.032, 5.768], [9.941, 9.588, 12.906], [6.151, 8.813, 15.363], [0.687, 6.695, 15.815], [9.016, 0.021, 9.367], [6.799, 9.652, 11.212], [6.524, 6.172, 14.944], [6.719, 10.214, 6.173], [3.318, 1.574, 5.914], [5.481, 2.404, 7.698], [7.46, 8.614, 12.245], [7.057, 7.53, 15.716], [8.514, 4.124, 6.299], [1.085, 1.164, 12.661], [6.064, 8.851, 5.548], [8.0, 7.036, 12.126], [4.26, 9.154, 13.468], [1.253, 4.799, 8.009], [10.101, 0.542, 12.224], [6.185, 2.504, 22.741], [0.429, 0.838, 19.025], [7.65, 2.502, 24.133], [1.16, 0.954, 17.171], [2.734, 3.659, 12.318], [0.932, 6.005, 22.744], [0.932, 9.509, 22.74], [0.935, 2.508, 22.75], [8.908, 9.518, 22.543], [3.696, 7.758, 24.5], [7.511, 3.914, 20.41], [4.8, 4.152, 20.954], [5.587, 0.033, 11.766], [6.502, 4.25, 24.563], [3.659, 9.519, 22.544], [8.469, 2.234, 20.497], [3.103, 2.532, 15.382], [3.694, 4.256, 24.51], [5.072, 7.753, 23.034], [7.654, 6.002, 24.132], [0.994, 9.583, 15.06], [1.257, 7.757, 24.552], [8.91, 2.506, 22.551], [5.066, 0.755, 23.033], [2.22, 9.939, 16.45], [4.759, 9.214, 18.78], [1.895, 10.081, 19.788], [10.316, 0.758, 23.035], [4.401, 0.871, 20.739], [9.671, 6.033, 17.039], [3.643, 9.453, 20.451], [6.507, 7.753, 24.559], [8.088, 5.798, 20.49], [4.026, 6.006, 20.36], [7.654, 9.506, 24.129], [3.555, 2.723, 20.319], [10.013, 0.772, 20.947], [3.709, 1.207, 13.202], [2.404, 6.005, 24.129], [6.182, 9.504, 22.744], [2.403, 2.506, 24.138], [8.942, 4.257, 24.507], [10.116, 4.37, 20.687], [1.25, 0.755, 24.562], [5.747, 3.964, 16.621], [7.355, 0.622, 20.428], [8.813, 6.386, 18.775], [7.403, 7.814, 20.648], [8.941, 0.754, 24.508], [10.044, 7.871, 20.944], [1.54, 2.504, 19.619], [2.559, 6.577, 16.926], [6.499, 0.755, 24.558], [2.516, 7.651, 20.587], [3.692, 0.758, 24.506], [1.254, 4.259, 24.564], [10.319, 7.758, 23.031], [8.565, 9.442, 20.355], [0.032, 8.074, 14.134], [10.318, 4.254, 23.038], [4.155, 10.427, 15.897], [8.909, 6.008, 22.547], [8.946, 7.759, 24.5], [3.662, 6.002, 22.547], [2.403, 9.509, 24.128], [3.659, 2.51, 22.552], [5.066, 4.251, 23.038], [9.982, 9.514, 18.89], [6.183, 6.001, 22.748], [0.93, 8.116, 19.514], [4.956, 7.848, 20.894], [9.21, 1.877, 18.659], [8.198, 4.786, 16.346], [3.973, 6.594, 18.446], [0.723, 3.254, 14.351], [3.698, 5.329, 15.773], [8.455, 3.7, 11.444], [2.151, 2.386, 13.631], [6.137, 5.955, 19.694], [0.909, 6.283, 18.568], [0.858, 4.328, 19.228], [6.101, 7.798, 19.056], [6.019, 0.791, 18.047], [2.298, 4.456, 17.609], [5.158, 5.89, 10.434], [0.45, 7.855, 10.371], [1.868, 8.457, 17.681], [4.15, 2.674, 18.391], [3.742, 3.701, 16.68], [2.472, 4.693, 20.253], [9.594, 2.33, 15.883], [6.528, 6.794, 17.196], [7.363, 9.1, 18.559], [1.5, 7.602, 12.854]]}, "structure_after_r2SCAN": {"cell_angstrom": [10.5, 10.5, 30.0], "elements": "O O O O Si O Si O O O O O Si O O Si Si Si O Si Si O O O Si O Si O O Si O O O Si O O O O O Si Si O O Si O O O O O Si Si O O O O O O Si Si O Si O O O Si Si O O Si O O Si O Hf Hf O O O O O O O O O O O O Hf O O Hf Hf O O O Hf Hf O O Hf O Hf Hf O Hf Hf Hf Hf O O Hf O Hf O O O O O O O O O O Hf O O O O Hf Hf Hf Hf O O O O Hf O Hf O O Hf O O O O O O Ba Ta O O Ta Ta Ba O Ba O O O Ta O Ba O O O", "tags": "0100111100100001010001101111000100100000111011001000101111110001101011012121122222111221122212221112111211211122221211112111212221121222222121111111111111111111111111", "positions_angstrom": [[7.958, 3.794, 7.796], [3.114, 7.876, 10.626], [5.118, 6.359, 5.496], [9.864, 5.05, 6.245], [3.06, 9.327, 9.826], [0.897, 3.353, 10.164], [1.667, 7.32, 11.248], [6.15, 8.483, 10.142], [9.252, 0.925, 7.947], [0.346, 1.408, 5.814], [9.125, 6.833, 13.189], [6.62, 9.999, 7.81], [1.799, 3.466, 8.758], [5.679, 4.941, 7.585], [5.818, 0.955, 5.637], [6.065, 5.442, 16.103], [1.825, 1.175, 6.492], [4.0, 9.304, 15.021], [1.164, 7.209, 6.703], [4.845, 2.131, 6.188], [5.746, 4.946, 5.952], [6.42, 3.752, 9.842], [7.574, 0.14, 10.294], [1.703, 10.051, 6.497], [2.11, 4.207, 10.918], [8.873, 1.539, 12.664], [3.919, 10.588, 12.328], [6.922, 5.792, 12.135], [5.318, 7.782, 7.826], [0.31, 5.913, 7.277], [3.46, 8.271, 6.151], [1.745, 5.745, 10.917], [8.858, 8.914, 8.976], [5.643, 9.071, 8.759], [9.773, 4.406, 17.384], [2.117, 8.838, 8.576], [7.311, 4.863, 5.487], [4.976, 3.59, 5.436], [1.847, 2.175, 7.78], [2.095, 8.552, 6.978], [9.568, 7.573, 9.566], [8.041, 7.842, 15.804], [10.067, 0.505, 10.436], [9.296, 1.217, 6.318], [2.968, 8.239, 15.637], [3.133, 3.92, 9.604], [4.357, 10.012, 9.077], [9.771, 6.56, 8.302], [8.574, 6.853, 10.593], [6.4, 3.652, 8.269], [5.002, 7.804, 6.226], [8.697, 2.614, 5.742], [2.857, 10.349, 11.055], [8.28, 0.032, 5.768], [9.838, 9.476, 12.586], [5.602, 9.072, 15.344], [0.193, 6.855, 15.656], [8.953, 0.024, 9.361], [6.703, 9.618, 11.246], [5.938, 6.431, 14.775], [6.719, 10.214, 6.173], [3.318, 1.574, 5.914], [5.481, 2.404, 7.698], [7.303, 8.551, 12.296], [6.458, 7.744, 15.648], [8.514, 4.124, 6.299], [0.97, 1.088, 12.65], [6.064, 8.851, 5.548], [7.942, 7.015, 12.141], [3.814, 9.38, 13.408], [1.253, 4.799, 8.009], [9.993, 0.515, 12.153], [5.441, 2.772, 22.55], [-0.287, 1.09, 18.826], [6.905, 2.769, 23.942], [0.479, 1.174, 16.969], [2.764, 3.789, 12.277], [0.188, 6.272, 22.553], [0.188, 9.776, 22.549], [0.19, 2.775, 22.559], [8.163, 9.785, 22.352], [2.952, 8.026, 24.308], [6.808, 4.163, 20.243], [4.082, 4.404, 20.769], [5.465, -0.016, 11.775], [5.758, 4.518, 24.372], [2.915, 9.786, 22.353], [7.792, 2.504, 20.286], [2.453, 2.67, 15.312], [2.95, 4.524, 24.319], [4.328, 8.02, 22.843], [6.91, 6.269, 23.941], [0.594, 9.765, 14.906], [0.513, 8.025, 24.361], [8.166, 2.773, 22.36], [4.322, 1.022, 22.842], [1.66, 10.189, 16.396], [4.066, 9.508, 18.597], [1.216, 10.334, 19.522], [9.572, 1.025, 22.844], [3.694, 1.13, 20.586], [9.055, 6.284, 16.859], [2.94, 9.725, 20.26], [5.763, 8.02, 24.368], [7.373, 6.044, 20.31], [3.325, 6.258, 20.216], [6.91, 9.774, 23.938], [2.867, 2.961, 20.149], [9.329, 1.05, 20.739], [3.617, 1.482, 13.004], [1.66, 6.272, 23.938], [5.437, 9.771, 22.553], [1.659, 2.773, 23.947], [8.198, 4.524, 24.316], [9.428, 4.578, 20.489], [0.506, 1.022, 24.371], [5.16, 4.161, 16.426], [6.684, 0.884, 20.183], [8.164, 6.533, 18.593], [6.684, 8.061, 20.452], [8.197, 1.022, 24.317], [9.325, 8.132, 20.742], [0.887, 2.74, 19.392], [1.993, 6.796, 16.801], [5.755, 1.022, 24.367], [1.812, 7.918, 20.392], [2.948, 1.025, 24.315], [0.509, 4.526, 24.373], [9.575, 8.025, 22.84], [7.852, 9.672, 20.152], [-0.003, 8.112, 13.946], [9.574, 4.522, 22.847], [3.584, 10.674, 15.797], [8.165, 6.275, 22.356], [8.202, 8.026, 24.309], [2.917, 6.27, 22.356], [1.659, 9.777, 23.937], [2.915, 2.777, 22.361], [4.322, 4.518, 22.847], [9.278, 9.767, 18.691], [5.439, 6.268, 22.556], [0.233, 8.365, 19.324], [4.245, 8.12, 20.705], [8.542, 2.179, 18.434], [7.615, 4.988, 16.127], [3.384, 6.921, 18.304], [0.393, 3.505, 13.641], [3.127, 5.53, 15.619], [8.559, 3.7, 11.434], [1.907, 2.508, 13.468], [5.428, 6.199, 19.552], [0.25, 6.519, 18.393], [0.186, 4.565, 19.05], [5.358, 8.027, 18.874], [5.466, 1.03, 17.795], [1.761, 4.713, 17.497], [5.104, 5.812, 10.547], [0.46, 7.889, 10.33], [1.211, 8.651, 17.498], [3.559, 2.892, 18.231], [3.162, 3.918, 16.557], [1.773, 4.952, 20.077], [9.274, 2.656, 15.558], [5.864, 6.937, 17.045], [6.664, 9.28, 18.334], [1.514, 7.569, 12.798]]}, "run_times": ["melt and quench of 2 cells with the learned potential PET-MAD, 64 runs (166 atoms): 1,967 to 9,373 s each on 4 vCPUs (AMD EPYC, Intel Xeon).", "r²SCAN relaxation, 128 runs (166 atoms): 128 to 1,095 s each on 16 vCPUs (AMD EPYC, Intel Xeon).", "HSE06 single point, 4 runs (166 atoms): 546 to 1,048 s each on 16 vCPUs (AMD EPYC, Intel Xeon)."]}